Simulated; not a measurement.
{"formula": "MgMn5S8", "space_group": "I-4m2", "property": "magnetic moments under pressure", "method": {"name": "r²SCAN, from cells of slightly less and more volume with the shape and atoms relaxed, at 0 K", "program": "dft", "known_error": "In our tests of r²SCAN on three strongly magnetic metals, the net moment's fall with pressure was within 12% of the measured one in two of them, but three times too small in YFe₂, and in 29 crystals whose d ln m/d ln V was 1 or more, another meta-GGA found no magnetic order in half, and typically differed by a factor of two in the rest."}, "notes": ["r²SCAN can give V, Cr or Mn moments that are too large, or that the real metal lacks, and may then make it far too soft. In one test, on ten metals in which a third or more of the atoms were of those elements and had at least 1 μB, three bulk moduli were 24 to 43% below the measured ones, and the rest within 18%.", "The remaining notes are on the crystal's structure and ground state.", "Without a U, r²SCAN can turn an insulating sulfide or selenide with moments into a metal, as r²SCAN did GaV₄S₈ in our tests, though most such metals had no gap in HSE06 either.", "r²SCAN can give a metal moments that are too large, or that the real one lacks, and can choose the wrong order.", "r²SCAN's large moments on Mn made several metals' volumes over 5% too large in our tests."], "caution": "Some of these results are doubtful; see the notes after them.", "structure": {"cell": {"a": 7.434, "c": 9.643}, "sites": [["Mg", "2a", 0, 0, 0], ["Mn", "2c", 0, 0.5, 0.25], ["Mn", "8i", 0.2504, 0, 0.3751], ["S", "8i", 0.2273, 0, 0.6197], ["S", "8i", 0.2763, 0, 0.1323]], "relaxed_in": "r²SCAN", "starting_structure": "a calculated one from the Alexandria database"}, "values": {"log_moment_slope_with_log_volume": 0.37, "hydrostatic_bulk_modulus_GPa": 73.3}, "ground_state": {"method": "r²SCAN", "program": "dft", "energy_above_hull_meV_per_atom": 48, "magnetic_order": "ferrimagnetic", "kind_of_order_is_decided_in_this_method": false}, "notes_on_the_results": {"notes": ["With 2% less and more volume (steps of 0.02 in ln V), and the shape and atoms relaxed, in the same magnetic order, the pressure changes by +1.52 and −1.41 GPa, which is a bulk modulus of 73.3 GPa. Each 1% of volume changes a by 0.28% and c by 0.44%.", "The integral of the spin density's size, which is 1.54 μB per atom, changes by −0.74% when squeezed and by +0.73% when stretched, so d ln m/d ln V is 0.37. The net moment changes by −0.020 and +0.015 μB per formula unit.", "Its elastic constants didn't settle whether the structure is mechanically stable, and these results are for it with its symmetry kept.", "The remaining notes are on the crystal's structure and ground state.", "The crystal's relaxation began in space group F-43m with 14 atoms in the primitive cell, and didn't keep that symmetry.", "The magnetic order is undecided, since the lowest states are too close to rank with confidence.", "Against the structure on which the magnetic orders were first compared, the lowest one's relaxation strains the crystal by up to 6.3% and shifts atoms by up to 0.06 Å."]}, "run_times": {"this_property": ["r²SCAN relaxation in a fixed cell, 8 runs (14 atoms, 7×7×7 k-mesh, spin-polarised): from 53 s (2 steps) to 1.8 min (4 steps) on 16 vCPUs (Intel Xeon), summing to 10 min."]}}